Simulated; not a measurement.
{"material": "Tl(0001) on TaN-ended TaN(11−21) (ε-TaN structure)", "family": "metal films on conducting carbides and nitrides", "design": {"metal": "Tl(0001)", "substrate": "epsilon-TaN(11-21):TaN"}, "interface": "Tl(0001) on TaN-ended TaN(11−21) (ε-TaN structure)", "metal_structure": "hcp", "model": "A clean film on a clean face, at 0 K. It is strained to a common cell with at least six of its atoms to a layer, and never to a smaller one or a multiple of that, even where the two lattices match, so it usually meets the face at many different sites. The work of adhesion is the work to part them, or twice the metal's surface energy if that is less. The contact angle follows from it by the Young–Dupré equation.", "method": "r²SCAN+rVV10 with PAW at 450 eV, in the DFT code. The learned potential PET-MAD searched for the face's reconstruction and the film's placing, and DFT relaxed the lowest that it found, with the ceramic's lower half held and the film's outer layers rigid. There is no dipole correction. Each material's crystal and surface energy, and an insulator's band edges, were calculated once beforehand, and aren't among this design's timed runs.", "check_against_measurements": {"summary": "The work of adhesion was compared with published wetting, mostly read at second hand (Samsonov 1980, Xiao 1996, Nicholas 1998, Frage 2002, and others). Nearly all is of liquid drops, whose works were divided by 0.78, the median ratio of the liquids' measured tensions to the calculated surface energies. Only six pairs on these crystals were scored, too few for a verdict. Changes between Ag, Cu, Co and Ni on TiN were 0.89 J/m² off, against 1.68 for predicting none. The one change of substrate was 2.7 J/m² off, against a single doubtful angle for Co on ZrN, so the least change is supported only for a change of metal. On TiN and TiC, Ag, Cu, Co and Sn came out 0.5 to 1.2 J/m² too high. Pairs that reacted in the laboratory or were disputed were left out, though some are allowed here, such as Co on TiC. The angle was not scored, and the height is unchecked. Those six are all on the rock salt structure. Two that were found later, Cu on Mo₂C and Ag on Ti₂SnC, were missed by 0.1 and 0.2 J/m². The second was calculated to wet fully, so its value is just twice silver's surface energy. The other structures are unchecked, as are films of Sb, Bi and compounds.", "properties": {"work of adhesion": {"bar": "missed, with an error in a change of 1.30 J/m² where at most 0.45 was allowed, on 4 independent changes where 8 were needed", "least_change_taken_as_resolved": "1.5 J/m²"}}}, "warnings": ["This face's ending names its highest atoms, or an ionic crystal's highest cation, which needn't make up its whole outer plane."], "caution": "Some of these results are doubtful; see the notes after them.", "work_of_adhesion_J_per_m2": 0.94, "work_to_part_J_per_m2": 1.46, "work_to_part_before_sides_relax_J_per_m2": 1.88, "work_to_part_by_PET_MAD_J_per_m2": 1.09, "contact_angle_degrees": 0, "metal_surface_energy_J_per_m2": 0.47, "ceramic_surface_energy_mean_of_both_faces_J_per_m2": 3.29, "first_layer_above_highest_ceramic_atom_angstrom": 2.34, "first_layer_to_nearest_ceramic_atom": {"Tl–Ta": {"least_angstrom": 2.9, "mean_angstrom": 3.09}, "Tl–N": {"least_angstrom": 2.66, "mean_angstrom": 3.03}}, "in_the_top_angstrom_of_a_cell_of_the_bare_face": "3 N and 3 Ta", "area_angstrom2": 105.0, "film_principal_strains": [0.0361, -0.0387], "angle_as_laid_between_film_shortest_in_plane_bond_and_face_shortest_repeat_degrees": 0.0, "k_mesh": [3, 2, 1], "crystals": ["TaN is indexed in P-62m, with a = 5.189 Å, c = 2.904 Å, as DFT relaxed it. It started from the Crystallography Open Database's entry 2106407, which PET-MAD relaxed first."], "structure_relaxed_by_PET_MAD": {"cell_angstrom": [[-6.792, 5.886, 0.0], [-4.255, -11.772, 0.0], [0.0, 0.0, 31.023]], "elements": ["Ta", "Ta", "Ta", "N", "N", "N", "N", "N", "N", "N", "N", "N", "Ta", "Ta", "Ta", "Ta", "Ta", "Ta", "Ta", "Ta", "Ta", "N", "N", "N", "N", "N", "N", "N", "N", "N", "Ta", "Ta", "Ta", "Ta", "Ta", "Ta", "Ta", "Ta", "Ta", "N", "N", "N", "N", "N", "N", "N", "N", "N", "Ta", "Ta", "Ta", "Ta", "Ta", "Ta", "Ta", "Ta", "Ta", "N", "N", "N", "N", "N", "N", "N", "N", "N", "Ta", "Ta", "Ta", "Ta", "Ta", "Ta", "Ta", "Ta", "Ta", "N", "N", "N", "N", "N", "N", "N", "N", "N", "Ta", "Ta", "Ta", "Ta", "Ta", "Ta", "Tl", "Tl", "Tl", "Tl", "Tl", "Tl", "Tl", "Tl", "Tl", "Tl", "Tl", "Tl", "Tl", "Tl", "Tl", "Tl", "Tl", "Tl", "Tl", "Tl", "Tl", "Tl", "Tl", "Tl", "Tl", "Tl", "Tl", "Tl", "Tl", "Tl", "Tl", "Tl", "Tl", "Tl", "Tl", "Tl", "Tl", "Tl", "Tl", "Tl"], "positions_angstrom": [[-0.923, -1.424, 6.257], [-6.024, -7.31, 6.257], [-6.869, -1.424, 6.257], [-3.84, -4.206, 6.33], [-4.685, 1.68, 6.33], [-9.786, -4.206, 6.33], [-6.83, -3.151, 5.5], [-7.675, 2.735, 5.5], [-5.984, -9.037, 5.5], [-8.225, 0.062, 6.574], [-2.278, 0.062, 6.574], [-7.379, -5.824, 6.574], [-6.685, 1.657, 6.729], [-4.994, -10.115, 6.729], [-5.839, -4.229, 6.729], [-4.308, -0.184, 6.825], [-9.409, -6.07, 6.825], [-3.463, -6.07, 6.825], [-2.861, -3.234, 7.735], [-3.707, 2.652, 7.735], [-8.808, -3.234, 7.735], [-0.042, -0.076, 8.11], [-5.143, -5.962, 8.11], [-5.989, -0.076, 8.11], [-7.876, 1.968, 8.535], [-6.184, -9.804, 8.535], [-7.03, -3.918, 8.535], [-3.717, -1.565, 8.486], [-8.818, -7.451, 8.486], [-2.871, -7.451, 8.486], [-6.625, 3.783, 8.735], [-4.934, -7.989, 8.735], [-5.779, -2.103, 8.735], [-2.097, -0.14, 8.731], [-7.198, -6.026, 8.731], [-8.044, -0.14, 8.731], [-4.255, -4.91, 9.685], [-5.101, 0.976, 9.685], [-10.202, -4.91, 9.685], [-1.445, -1.662, 10.139], [-6.548, -7.548, 10.139], [-7.392, -1.661, 10.14], [-2.495, -5.528, 10.46], [-3.341, 0.357, 10.453], [-8.444, -5.531, 10.453], [-5.112, -3.273, 10.459], [-5.956, 2.616, 10.465], [-4.264, -9.155, 10.468], [-3.524, -1.805, 10.66], [-8.625, -7.69, 10.665], [-9.47, -1.8, 10.668], [-8.07, 2.137, 10.673], [-6.381, -9.635, 10.671], [-7.228, -3.75, 10.666], [-0.575, -0.661, 11.677], [-5.674, -6.561, 11.685], [-6.524, -0.659, 11.68], [-2.833, -3.269, 12.128], [-3.678, 2.616, 12.132], [-8.777, -3.272, 12.131], [-4.725, -1.321, 12.354], [-5.57, 4.572, 12.374], [-3.868, -7.202, 12.389], [-7.422, 1.026, 12.392], [-1.473, 1.022, 12.375], [-6.576, -4.874, 12.362], [-4.949, -3.465, 12.612], [-5.79, 2.431, 12.624], [-4.096, -9.343, 12.627], [-2.715, -5.385, 12.629], [-3.564, 0.494, 12.616], [-8.663, -5.396, 12.615], [-1.923, -2.22, 13.638], [-7.023, -8.117, 13.65], [-7.874, -2.222, 13.645], [-4.353, -5.017, 13.977], [-5.202, 0.853, 13.957], [-10.296, -5.024, 13.968], [-6.962, 2.954, 14.359], [-5.269, -8.822, 14.366], [-6.141, -2.967, 14.346], [-2.897, -0.599, 14.347], [-7.99, -6.499, 14.348], [-8.816, -0.581, 14.363], [-4.988, -1.19, 14.442], [-5.844, 4.727, 14.474], [-4.144, -7.036, 14.484], [-7.224, 0.78, 14.484], [-1.297, 0.786, 14.467], [-6.399, -5.114, 14.453], [-9.094, -3.954, 16.105], [-5.951, -5.322, 17.367], [-9.374, -0.645, 17.168], [-8.712, -7.192, 17.19], [-12.1, -2.859, 17.145], [-11.376, -9.672, 17.286], [-8.23, -10.304, 16.275], [-12.002, -6.331, 17.15], [-10.315, -13.026, 17.21], [-14.524, -9.397, 16.103], [-8.489, -2.304, 19.847], [-5.366, -3.334, 19.867], [-9.131, 1.349, 19.947], [-8.007, -5.742, 19.985], [-4.856, -6.949, 20.065], [-10.719, -8.038, 19.99], [-7.562, -9.303, 19.848], [-11.117, -4.58, 19.924], [-10.21, -11.537, 20.046], [-7.133, -12.782, 19.67], [-7.38, -4.075, 22.765], [-4.238, -5.252, 22.765], [-7.888, -0.543, 22.765], [-6.873, -7.607, 22.765], [-10.523, -2.898, 22.765], [-9.508, -9.961, 22.765], [-6.366, -11.138, 22.765], [-10.016, -6.429, 22.765], [-9.001, -13.493, 22.765], [-12.65, -8.784, 22.765], [-8.597, -2.505, 25.523], [-5.455, -3.683, 25.523], [-9.104, 1.026, 25.523], [-8.09, -6.037, 25.523], [-4.947, -7.214, 25.523], [-10.725, -8.391, 25.523], [-7.582, -9.569, 25.523], [-11.232, -4.86, 25.523], [-10.217, -11.923, 25.523], [-7.075, -13.1, 25.523]]}, "structure_relaxed_by_DFT": {"cell_angstrom": [[-6.792, 5.886, 0.0], [-4.255, -11.772, 0.0], [0.0, 0.0, 31.023]], "elements": ["Ta", "Ta", "Ta", "N", "N", "N", "N", "N", "N", "N", "N", "N", "Ta", "Ta", "Ta", "Ta", "Ta", "Ta", "Ta", "Ta", "Ta", "N", "N", "N", "N", "N", "N", "N", "N", "N", "Ta", "Ta", "Ta", "Ta", "Ta", "Ta", "Ta", "Ta", "Ta", "N", "N", "N", "N", "N", "N", "N", "N", "N", "Ta", "Ta", "Ta", "Ta", "Ta", "Ta", "Ta", "Ta", "Ta", "N", "N", "N", "N", "N", "N", "N", "N", "N", "Ta", "Ta", "Ta", "Ta", "Ta", "Ta", "Ta", "Ta", "Ta", "N", "N", "N", "N", "N", "N", "N", "N", "N", "Ta", "Ta", "Ta", "Ta", "Ta", "Ta", "Tl", "Tl", "Tl", "Tl", "Tl", "Tl", "Tl", "Tl", "Tl", "Tl", "Tl", "Tl", "Tl", "Tl", "Tl", "Tl", "Tl", "Tl", "Tl", "Tl", "Tl", "Tl", "Tl", "Tl", "Tl", "Tl", "Tl", "Tl", "Tl", "Tl", "Tl", "Tl", "Tl", "Tl", "Tl", "Tl", "Tl", "Tl", "Tl", "Tl"], "positions_angstrom": [[-0.923, -1.424, 6.257], [-6.024, -7.31, 6.257], [-6.869, -1.424, 6.257], [-3.84, -4.206, 6.33], [-4.685, 1.68, 6.33], [-9.786, -4.206, 6.33], [-6.83, -3.151, 5.5], [-7.675, 2.735, 5.5], [-5.984, -9.037, 5.5], [-8.225, 0.062, 6.574], [-2.278, 0.062, 6.574], [-7.379, -5.824, 6.574], [-6.685, 1.657, 6.729], [-4.994, -10.115, 6.729], [-5.839, -4.229, 6.729], [-4.308, -0.184, 6.825], [-9.409, -6.07, 6.825], [-3.463, -6.07, 6.825], [-2.861, -3.234, 7.735], [-3.707, 2.652, 7.735], [-8.808, -3.234, 7.735], [-0.042, -0.076, 8.11], [-5.143, -5.962, 8.11], [-5.989, -0.076, 8.11], [-7.876, 1.968, 8.535], [-6.184, -9.804, 8.535], [-7.03, -3.918, 8.535], [-3.717, -1.565, 8.486], [-8.818, -7.451, 8.486], [-2.871, -7.451, 8.486], [-6.625, 3.783, 8.735], [-4.934, -7.989, 8.735], [-5.779, -2.103, 8.735], [-2.097, -0.14, 8.731], [-7.198, -6.026, 8.731], [-8.044, -0.14, 8.731], [-4.255, -4.91, 9.685], [-5.101, 0.976, 9.685], [-10.202, -4.91, 9.685], [-1.452, -1.672, 10.109], [-6.555, -7.558, 10.11], [-7.403, -1.67, 10.109], [-2.486, -5.54, 10.459], [-3.331, 0.345, 10.449], [-8.436, -5.54, 10.452], [-5.124, -3.265, 10.461], [-5.968, 2.623, 10.472], [-4.276, -9.148, 10.473], [-3.525, -1.813, 10.651], [-8.629, -7.693, 10.663], [-9.475, -1.807, 10.663], [-8.079, 2.128, 10.668], [-6.39, -9.642, 10.662], [-7.24, -3.756, 10.659], [-0.563, -0.654, 11.637], [-5.66, -6.544, 11.637], [-6.511, -0.651, 11.633], [-2.852, -3.302, 12.094], [-3.702, 2.586, 12.099], [-8.801, -3.3, 12.098], [-4.722, -1.323, 12.343], [-5.57, 4.57, 12.372], [-3.875, -7.204, 12.386], [-7.419, 1.025, 12.379], [-1.474, 1.026, 12.364], [-6.576, -4.869, 12.348], [-4.955, -3.464, 12.588], [-5.805, 2.433, 12.614], [-4.11, -9.337, 12.612], [-2.707, -5.402, 12.614], [-3.559, 0.484, 12.589], [-8.662, -5.402, 12.601], [-1.93, -2.228, 13.589], [-7.039, -8.118, 13.597], [-7.868, -2.233, 13.59], [-4.341, -5.011, 13.926], [-5.191, 0.861, 13.913], [-10.294, -5.01, 13.949], [-6.948, 2.981, 14.306], [-5.259, -8.785, 14.295], [-6.092, -2.925, 14.283], [-2.869, -0.568, 14.283], [-7.965, -6.459, 14.288], [-8.792, -0.571, 14.305], [-4.971, -1.167, 14.433], [-5.843, 4.752, 14.479], [-4.141, -7.011, 14.491], [-7.202, 0.78, 14.482], [-1.289, 0.802, 14.458], [-6.39, -5.088, 14.441], [-8.938, -3.897, 16.005], [-5.782, -5.621, 17.229], [-9.303, -0.551, 17.138], [-8.797, -7.067, 17.211], [-11.871, -3.022, 17.118], [-11.282, -9.705, 17.215], [-8.161, -10.047, 16.076], [-12.058, -6.493, 17.063], [-10.239, -12.981, 17.16], [-14.501, -9.345, 16.048], [-8.444, -2.368, 19.643], [-5.335, -3.368, 19.527], [-9.108, 1.398, 19.754], [-7.891, -5.782, 19.83], [-4.786, -6.988, 19.859], [-10.671, -8.133, 19.823], [-7.5, -9.339, 19.589], [-11.053, -4.71, 19.747], [-10.194, -11.569, 19.869], [-7.112, -12.782, 19.566], [-7.369, -4.009, 22.344], [-4.227, -5.186, 22.344], [-7.877, -0.477, 22.344], [-6.862, -7.541, 22.344], [-10.512, -2.832, 22.344], [-9.497, -9.895, 22.344], [-6.355, -11.072, 22.344], [-10.004, -6.364, 22.344], [-8.99, -13.427, 22.344], [-12.639, -8.718, 22.344], [-8.586, -2.439, 25.103], [-5.444, -3.617, 25.103], [-9.093, 1.092, 25.103], [-8.079, -5.971, 25.103], [-4.936, -7.148, 25.103], [-10.714, -8.326, 25.103], [-7.571, -9.503, 25.103], [-11.221, -4.794, 25.103], [-10.206, -11.857, 25.103], [-7.064, -13.034, 25.103]]}, "work_of_adhesion_is_capped": "The calculated work to part is larger than the metal's own work of cohesion, so the work of adhesion is the latter. The work to part is the interface's, and a margin of under about 0.1 J/m² doesn't settle which would break first.", "notes_on_the_results": {"warnings": ["The first layer's atoms have moved sideways against one another by 0.5 Å in rms, so that layer has turned or rearranged under the rest of the film, and the results are for that structure. In PET-MAD this placing takes 1.09 J/m² to part, against a median of 1.07 for all 16."]}, "run_times": ["search of a film's placings with PET-MAD (130 atoms): 79 s on 16 vCPUs (AMD EPYC).", "r²SCAN+rVV10 relaxation of a slab, 5 runs (40 to 130 atoms): 55 to 682 s each on 16 vCPUs (AMD EPYC, Intel Xeon)."]}